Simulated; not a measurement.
{"formula": "Ga2Te2Se", "space_group": "Cc", "property": "refractive index and optical absorption", "method": {"name": "r²SCAN+rVV10 by independent particles, moved to HSE06's gap, without excitons, local fields, phonons or spin–orbit coupling", "program": "dft", "known_error": "In our tests on 54 crystals with direct gaps over 1.2 eV, it missed the refractive index measured below the gap by 3% on average, while Abbe numbers were about a quarter too high, and absorption near the edge was often only half the measured."}, "notes": ["If p, d or f levels of Te form a band edge, spin–orbit coupling mixes them, which can shrink the spread between polarisations.", "The onsets share the error of HSE06's gap. In our tests on 150 semiconductors to which it gave 1 to 4 eV, HSE06 missed the measured gap by 0.3 eV on average, and was up to about 1 eV too narrow in ionic ones.", "The remaining notes are on the crystal's structure and ground state.", "Without spin–orbit coupling, a narrow gap in r²SCAN+rVV10 of a compound of Sb, Te, Hg or Tl can be too wide as well as too narrow."], "caution": "Some of these results are doubtful; see the notes after them.", "structure": {"cell": {"a": 12.217, "b": 7.265, "c": 7.649, "beta": 120.12}, "sites": [["Ga", "4a", 0, 0.0576, 0], ["Ga", "4a", 0.1741, 0.4068, 0.5036], ["Te", "4a", 0.0266, 0.4117, 0.1082], ["Te", "4a", 0.2167, 0.0955, 0.6778], ["Se", "4a", 0.3695, 0.4128, 0.1265]], "relaxed_in": "r²SCAN+rVV10", "starting_structure": "a calculated one from the Open Quantum Materials Database"}, "values": {"refractive_index_at_long_wavelengths": 2.93, "electronic_permittivity": 8.6, "refractive_index_at_589_nm": 3.43, "refractive_index_at_589_nm_by_polarisation": {"at 18° from c": 3.25, "along b": 3.42, "at 48° from a": 3.61}, "birefringence_at_long_wavelengths": 0.174, "birefringence_at_589_nm": 0.362, "abbe_number": null, "onset_of_direct_absorption_at_1_per_μm_eV": 1.57, "onset_above_band_gap_eV": 0.13, "onset_of_direct_absorption_at_10_per_μm_eV": 2.34, "direct_absorption_at_589_nm_per_μm": 5.1, "efficiency_of_an_ideal_solar_cell_0.5_μm_thick_by_direct_absorption_percent": 27.8}, "ground_state": {"method": "r²SCAN+rVV10", "program": "dft", "energy_above_hull_meV_per_atom": 30, "magnetic_order": "none"}, "notes_on_the_results": {"notes": ["Every transition is moved up by 0.39 eV, which makes the least direct gap 1.45 eV, as in HSE06. That is also its band gap, to within 0.02 eV.", "The transition across r²SCAN+rVV10's least direct gap, at Γ, is allowed: its Kane energy 2|p|²/m is 2.12 eV, as a mean over polarisations.", "Some polarisation reaches 1 per μm at 1.47 eV, and at 1.90 eV all of them do, a spread of 0.43 eV. The first polarisation lies at 6° from c and the last nearly perpendicular to the bc plane, 90° apart.", "Up to 8 eV, the mean ε₂, smoothed by 0.1 eV, has a peak of 11 at 5.0 eV.", "Light of 589 nm lies above the direct gap, so the index there is the real part of a complex one, which we haven't tested and which can change fast with the wavelength. The mean index rises by 0.0915 from 656 to 486 nm, for an Abbe number of 26.6, which doesn't count, since the crystal absorbs at or near those wavelengths.", "Sunlight (AM1.5G) offers 31.3 mA/cm² above the band gap of 1.44 eV, of which a film 500 nm thick on a mirror, with no reflection at its front, absorbs 26.6. With only the radiative loss of a perfect absorber with that gap, a film's efficiency would be 27.8%.", "Spin–orbit coupling, which is left out, narrows the least direct gap by 0.12 eV, and may move the onsets by as much.", "The remaining notes are on the crystal's structure and ground state.", "Another structure of this formula, one from OQMD in space group Cc too but with its atoms arranged differently, lies 15 meV per atom below the crystal."]}, "run_times": {"this_property": ["HSE06 single point with band energies (10 atoms, 60 k-points, bands at 6 k-points): 59 s on 16 vCPUs (AMD EPYC).", "r²SCAN+rVV10 single point with independent-particle optics (10 atoms, 60 k-points, 126 bands, k·p interpolation between the k-points): 81 s on 4 vCPUs (AMD EPYC).", "r²SCAN+rVV10 single point with independent-particle optics (10 atoms, 60 k-points, 1 k-point for the optics, 17 empty bands): 53 s on 4 vCPUs (AMD EPYC).", "Together these used 25 vCPU-minutes."]}}